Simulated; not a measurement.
{"formula": "Y3Au2In3", "space_group": "P-62m", "property": "relaxed structure and formation energy", "method": {"name": "r²SCAN", "program": "our DFT code", "known_error": "On alloys and other crystals with few anions or none in our tests, it missed measured formation enthalpies by 0.05 eV per atom and volumes by 1.5% on average. Its competing phases and elements may have used one too. Put on one zero, their energies agreed within 0.13 meV per atom in nine of ten, but about one magnetic run in fifty ended in another state."}, "notes": ["A learned potential took the relaxation's first steps, and DFT finished it. No distortion of lower symmetry was looked for, except any that an order of spins or orbitals brings, so the crystal may be unstable against one.", "The values with spin–orbit coupling rest on a further run, with no atom moved. All the others leave it out. In our tests on six compounds, our DFT code and VASP differed by 0.01 eV per atom on average in the coupling's effect on the formation energy.", "The hull is built from a list of measured and predicted phases of these elements, in the same method. Most of those were relaxed by a learned potential and then loosely by DFT, which in a few left the potential's cell as it was.", "In our tests the cohesive energies of 22 transition metals missed by 0.4 eV per atom on average, and a compound carries its elements' errors in proportion.", "The states at the Fermi level are averaged over about 0.1 eV.", "The formation energy is relative to hcp Y (ferromagnetic in r²SCAN, unlike the real metal; the moments lower it by about 40 meV per atom), fcc Au and tetragonal In.", "Our list of phases has no other structure of this formula, so none was compared."], "structure": {"cell": {"a": 7.743, "c": 3.738}, "sites": [["Y", "3f", 0.4113, 0, 0], ["Au", "2d", "1/3", "2/3", 0.5], ["In", "3g", 0.7678, 0, 0.5]], "relaxed_in": "r²SCAN", "before_relaxation": {"source": "a calculated one from the Alexandria database", "space_group": "P-62m", "cell": {"a": 7.821, "c": 3.731}, "sites": [["Y", "3f", 0.4097, 0, 0], ["Au", "2d", "1/3", "2/3", 0.5], ["In", "3g", 0.7666, 0, 0.5]]}}, "values": {"formation_energy_eV_per_atom": -0.794, "energy_above_hull_meV_per_atom": 17, "cohesive_energy_eV_per_atom": 4.09, "band_gap_eV": 0.0, "states_at_fermi_level_per_eV_per_atom": 0.44, "unenhanced_sommerfeld_coefficient_mJ_per_K2_per_mol_of_atoms": 1.04, "density_g_per_cm3": 8.6, "volume_Å3_per_atom": 24.26, "magnetic_order": "none", "formation_energy_with_spin_orbit_eV_per_atom": -0.813, "band_gap_with_spin_orbit_eV": 0.0, "states_at_fermi_level_with_spin_orbit_per_eV_per_atom": 0.45, "dimensions_of_bonding": 3, "is_polar": false, "nearest_neighbours_Å": {"Y–Au": 2.99, "Au–In": 3.05}, "neighbours": {"Y": "4 Au at 2.99 Å and 6 In (2 at 3.33 and 4 at 3.34 Å)", "Au": "6 Y at 2.99 Å and 3 In at 3.05 Å", "In": "2 Au at 3.05 Å, 4 In (2 at 3.11 and 2 at 3.74 Å) and 6 Y (2 at 3.33 and 4 at 3.34 Å)"}, "shortest_distances_of_other_pairs_Å": {"Y–Y": 3.74, "Au–Au": 3.74}, "lowest_mixture_of_other_formulas": [{"formula": "YAuIn", "space_group": "P-62m", "share_of_atoms": 0.583, "formation_energy_eV_per_atom": -0.868, "structure_is_from": "the Materials Project"}, {"formula": "Y5Au2In4", "space_group": "Pbam", "share_of_atoms": 0.306, "formation_energy_eV_per_atom": -0.771, "structure_is_by_analogy": true}, {"formula": "Y3In5", "space_group": "Pnma", "share_of_atoms": 0.111, "formation_energy_eV_per_atom": -0.621, "structure_is_from": "the Materials Project"}], "energy_above_that_mixture_meV_per_atom": 17}, "notes_on_the_results": {"notes": ["The relaxed crystal is itself among the listed phases, one from Alexandria.", "No lower state came from starting with parallel spins."]}, "run_times": {"relaxation_and_ground_state": ["The learned potential PET-MAD, first guess at the structure, which DFT may not use (8 atoms): 10 s on 4 vCPUs (Intel Xeon).", "Our DFT code, r²SCAN single point, 5 runs (8 atoms): from 6 s (225 k-points, light settings) to 23 s (225 k-points, spin-polarised, light settings) on 4 vCPUs, summing to 71 s.", "Our DFT code, r²SCAN relaxation (8 atoms, 250 k-points, 5 steps): 27 s on 4 vCPUs (Intel Xeon 6975P-C).", "Our DFT code, r²SCAN relaxation (8 atoms, 637 k-points, 5 steps): 16 s on 16 vCPUs (Intel Xeon).", "Our DFT code, r²SCAN single point with band energies (8 atoms, 275 k-points, bands at 132 k-points): 38 s on 4 vCPUs (Intel Xeon 6975P-C).", "Our DFT code, r²SCAN single point with density of states (8 atoms, 128 k-points, 1,024-point k-mesh for the density of states): 26 s on 4 vCPUs (AMD EPYC).", "Our DFT code, r²SCAN+SOC single point with density of states (8 atoms, 128 k-points, 1,024-point k-mesh for the density of states): 69 s on 4 vCPUs (AMD EPYC).", "Together these used 20 vCPU-minutes."]}}